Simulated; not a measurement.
{"formula": "LaAu3Ga7", "space_group": "R-3c", "property": "plasma frequency and Fermi velocity", "method": {"name": "r²SCAN", "program": "The DFT code and BoltzTraP2 26.3.1", "known_error": "In our tests on 28 metals, its plasma frequencies missed the measured ones by 13% in the median and were mostly too high, most of all in the magnets Fe and FeSn, at 1.7 and 2.6 times the measured."}, "notes": ["BoltzTraP2 interpolated the bands from 146 irreducible k-points. The sums over the Fermi surface are at 300 K, without spin–orbit coupling. The plasma frequency is Drude's, unscreened. All electrons are taken to have one mean free path λ, which isn't calculated. Correlations that make electrons heavier are left out."], "values": {"plasma_frequency_eV": 3.38, "rms_fermi_velocity_1e5_m_per_s": 6.39, "resistivity_times_mean_free_path_1e-16_ohm_m2": 29.3, "lowest_plasma_frequency_eV": 2.02, "highest_plasma_frequency_eV": 3.88, "resistivity_times_mean_free_path_along_best_axis_1e-16_ohm_m2": 23.0, "resistivity_times_mean_free_path_along_worst_axis_1e-16_ohm_m2": 65.0}, "structure": {"cell": {"a": 8.241, "c": 21.061}, "sites": [["La", "6b", 0, 0, 0], ["Au", "18e", 0.3135, 0, 0.25], ["Ga", "6a", 0, 0, 0.25], ["Ga", "36f", 0.0126, 0.2041, 0.1351]], "relaxed_in": "r²SCAN", "starting_structure": "a calculated one from the Alexandria database"}, "ground_state": {"method": "r²SCAN", "program": "dft", "energy_above_hull_meV_per_atom": 11, "magnetic_order": "none"}, "notes_on_the_results": {"notes": ["The plasma frequency is 3.88 eV in the ab plane and 2.02 along c, with a root mean square of 3.38. On their own k-mesh, these sums have 0.20 states per eV and atom at the Fermi level.", "The resistivity times λ is 23.0 × 10⁻¹⁶ Ω m² in the ab plane and 65.0 along c, with a harmonic mean of 29.3."]}, "run_times": {"this_property": ["r²SCAN single point with band energies, 5 runs (22 atoms, 5×5×5 k-mesh): from 13 s (bands at 65 k-points) to 87 s (bands at 320 k-points) on 16 vCPUs, summing to 3.8 min.", "BoltzTraP2, band interpolation and Boltzmann transport, 3 runs (22 atoms, 8 bands): from 4 s (32 irreducible k-points) to 7 s (146 irreducible k-points) on 4 vCPUs (AMD EPYC), summing to 16 s.", "Together these used 62 vCPU-minutes."]}}